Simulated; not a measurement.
{"formula": "AgSO3F", "space_group": "P2_1", "property": "Bader charges", "method": {"name": "r²SCAN, with Bader's analysis of the density", "program": "our DFT code", "known_error": "In our tests on over 100 crystals, our DFT code's and VASP's mean charges of an element differed by 0.01 e in the median, and by about 0.3 e at most, in perchlorates, where our DFT code's match a calculation with all the electrons."}, "notes": ["A Bader charge is not an oxidation state: in a salt it's usually smaller, and in an alloy it also counts how the atoms share the space.", "Our own script averages the atoms' charges, and gives any maximum of the density on a bond between two like atoms of a non-metal or metalloid to those atoms.", "The remaining notes are on the crystal's structure and ground state.", "r²SCAN puts Cu's and Ag's filled d levels too high, so such a compound's gap is typically 0.8 to 1.5 eV too narrow, and can close."], "structure": {"cell": {"a": 5.402, "b": 8.205, "c": 7.57, "beta": 94.94}, "sites": [["Ag", "2a", 0.2074, 0, 0.1942], ["Ag", "2a", 0.2076, 0.5253, 0.2227], ["S", "2a", 0.2742, 0.2844, 0.6511], ["S", "2a", 0.3231, 0.7619, 0.8228], ["O", "2a", 0.0593, 0.2676, 0.7523], ["O", "2a", 0.2156, 0.6151, 0.8896], ["O", "2a", 0.2201, 0.9144, 0.8791], ["O", "2a", 0.2632, 0.4164, 0.5261], ["O", "2a", 0.4067, 0.2599, 0.1705], ["O", "2a", 0.488, 0.7646, 0.2457], ["F", "2a", 0.2396, 0.7582, 0.6177], ["F", "2a", 0.2587, 0.1233, 0.5315]], "relaxed_in": "r²SCAN", "starting_structure": "a calculated one from the Materials Project"}, "values": {"mean_charges_e": {"Ag": 0.81, "S": 4.04, "O": -1.37, "F": -0.73}, "mean_basin_volumes_Å3": {"Ag": 19.9, "S": 3.7, "O": 15.2, "F": 14.2}}, "ground_state": {"method": "r²SCAN", "program": "our DFT code", "energy_above_hull_meV_per_atom": 0, "magnetic_order": "none"}, "run_times": {"this_property": ["Our DFT code, r²SCAN single point with Bader charges (24 atoms, 120 k-points): 23 s on 16 vCPUs (AMD EPYC)."]}}